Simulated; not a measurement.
{"material": "amorphous Zr₀.₉Hf₀.₁O₂ on GaN", "family": "amorphous insulators on GaN and silicon carbide", "design": {"channel": "GaN", "host": "Zr", "guest": "Hf", "share": 0.1, "nitrogen": 0}, "what": "one cell of amorphous Zr₀.₉Hf₀.₁O₂", "formula": "Hf3Zr30O66", "method": "Quenched from the melt with the learned potential PET-MAD, which also gave the vibrations, and relaxed with its cell in r²SCAN (our DFT code). The gap with vibrations is from one snapshot, so its difference from the gap at rest is noisy. A gap is at Γ. It passes over one filled level for every 20 anions, and up to as many empty ones that are spread over fewer than ten atoms. The optical permittivity is from r²SCAN in VASP.", "check_against_measurements": {"summary": "Barriers for holes were compared with 18 photoemission values from three groups, mostly of simple oxides on GaN. A change of insulator within one group's values was 0.63 eV off, against 1.03 eV for predicting no change, but among the metal oxides alone it was hardly better than predicting no change. Barriers for electrons failed the same check (1.6 eV off, no better than no change), and oxynitrides, the interface's own dipole and the other properties are unchecked.", "properties": {"barrier for holes": {"bar": "missed, with an error in a change of 0.63 eV, where 0.5 was allowed and predicting no change gives 1.03", "least_change_taken_as_resolved": "0.65 eV"}}, "failed": {"barrier for electrons": "an error in a change of 1.63 eV, against a bar of 0.50 and 1.60 for predicting no change"}}, "caveats": ["The hybrid's gaps of these glasses can miss those of real films by about 2 eV either way. Silica's is 9.9 eV against a measured 8.9 (Afanas'ev and Stesmans, 2000), and MgO's barriers on GaN are 2.3 eV for holes and 0.1 for electrons, against a measured 1.2 and 2.8 (Supardan and colleagues, 2019)."], "caution": "Some of these results are doubtful; see the notes after them.", "quench_ps": 13.8, "partly_crystallised": false, "density_g_cm3": 5.444, "optical_permittivity_zz": 4.373, "gap_ev": {"r2scan": 4.284, "hse06": 5.358, "dielectric_dependent_pbe0": 5.923, "dielectric_dependent_pbe0_with_vibrations": 5.541}, "cations": {"Hf": {"anions_around": 6.333, "median_bond_angstrom": 2.087}, "Zr": {"anions_around": 6.5, "median_bond_angstrom": 2.135}}, "largest_force_left_ev_angstrom": 0.049, "structure_from_learned_potential": {"lattice_angstrom": [[10.983, 0.0, 0.0], [0.0, 10.983, 0.0], [0.0, 0.0, 10.983]], "sites_fractional": [["O", 0.6569, 0.1673, 0.5824], ["O", 0.3115, 0.6767, 0.0226], ["O", 0.9044, 0.0999, 0.1542], ["Hf", 0.7413, 0.5006, 0.1119], ["Zr", 0.8548, 0.7502, 0.0492], ["O", 0.8224, 0.6606, 0.8845], ["Zr", 0.9573, 0.5152, 0.5224], ["Zr", 0.0073, 0.6719, 0.8117], ["O", 0.1929, 0.1865, 0.7946], ["O", 0.9094, 0.5775, 0.0978], ["Zr", 0.2971, 0.6493, 0.2054], ["O", 0.5688, 0.9451, 0.4832], ["O", 0.8232, 0.8348, 0.703], ["Zr", 0.0278, 0.9799, 0.048], ["O", 0.0595, 0.3569, 0.1067], ["O", 0.6197, 0.4989, 0.2863], ["O", 0.751, 0.1635, 0.3604], ["Zr", 0.4762, 0.9863, 0.6517], ["O", 0.9905, 0.8258, 0.9464], ["O", 0.3764, 0.627, 0.38], ["Zr", 0.084, 0.8151, 0.3024], ["Zr", 0.024, 0.5173, 0.2373], ["O", 0.4126, 0.5642, 0.7893], ["O", 0.2967, 0.6519, 0.616], ["O", 0.4303, 0.1341, 0.5314], ["O", 0.7367, 0.1728, 0.9573], ["O", 0.3446, 0.8812, 0.532], ["O", 0.7755, 0.3289, 0.1745], ["Zr", 0.4389, 0.4597, 0.3558], ["O", 0.2675, 0.8211, 0.2862], ["Zr", 0.7511, 0.4856, 0.8046], ["O", 0.1134, 0.6784, 0.1756], ["Zr", 0.238, 0.3432, 0.1298], ["O", 0.0888, 0.8579, 0.4772], ["Hf", 0.7276, 0.3555, 0.3485], ["Zr", 0.8432, 0.1762, 0.5381], ["Zr", 0.4929, 0.2982, 0.6011], ["O", 0.1179, 0.9927, 0.2204], ["O", 0.2361, 0.2201, 0.2734], ["Zr", 0.9097, 0.8225, 0.548], ["O", 0.641, 0.3445, 0.7466], ["O", 0.8829, 0.0086, 0.4741], ["Zr", 0.0426, 0.1102, 0.7393], ["Zr", 0.3426, 0.2348, 0.8644], ["Zr", 0.571, 0.8585, 0.0963], ["Zr", 0.8251, 0.9959, 0.2886], ["O", 0.644, 0.6192, 0.7331], ["O", 0.3241, 0.3981, 0.9526], ["O", 0.1139, 0.5317, 0.838], ["O", 0.3507, 0.3501, 0.7098], ["O", 0.0377, 0.6957, 0.6339], ["O", 0.7139, 0.6935, 0.1661], ["O", 0.8373, 0.5147, 0.3141], ["O", 0.2117, 0.4799, 0.2606], ["O", 0.8241, 0.3609, 0.5058], ["O", 0.4782, 0.7534, 0.2103], ["Zr", 0.3239, 0.8419, 0.9196], ["Zr", 0.5587, 0.0994, 0.3924], ["O", 0.5528, 0.2921, 0.3832], ["O", 0.0488, 0.1923, 0.5613], ["Zr", 0.2018, 0.824, 0.637], ["O", 0.3085, 0.1825, 0.0479], ["O", 0.4258, 0.957, 0.0521], ["O", 0.2055, 0.9524, 0.0126], ["O", 0.8263, 0.4069, 0.9583], ["O", 0.4061, 0.4832, 0.1589], ["O", 0.575, 0.7101, 0.458], ["O", 0.0318, 0.6345, 0.3869], ["O", 0.859, 0.1564, 0.7211], ["O", 0.9017, 0.5089, 0.7077], ["O", 0.529, 0.4732, 0.5356], ["O", 0.3302, 0.9389, 0.7608], ["O", 0.8306, 0.8189, 0.369], ["O", 0.9323, 0.8674, 0.1767], ["O", 0.5236, 0.8049, 0.6869], ["O", 0.6546, 0.9696, 0.2377], ["O", 0.9949, 0.1223, 0.9312], ["Zr", 0.6804, 0.1596, 0.7904], ["Zr", 0.675, 0.7974, 0.8034], ["O", 0.4827, 0.1614, 0.7681], ["O", 0.0226, 0.3822, 0.3756], ["O", 0.0619, 0.9438, 0.694], ["O", 0.1872, 0.7601, 0.8158], ["Zr", 0.4406, 0.5545, 0.9668], ["O", 0.3349, 0.355, 0.4672], ["Zr", 0.8837, 0.2445, 0.0346], ["Zr", 0.4918, 0.6365, 0.6242], ["Zr", 0.4407, 0.8284, 0.3846], ["Hf", 0.1611, 0.2982, 0.4502], ["O", 0.7236, 0.8647, 0.9826], ["O", 0.6288, 0.9831, 0.7715], ["O", 0.1272, 0.439, 0.5784], ["O", 0.8224, 0.6491, 0.5192], ["Zr", 0.7235, 0.6658, 0.3627], ["O", 0.4227, 0.0125, 0.2991], ["O", 0.5103, 0.7603, 0.9379], ["Zr", 0.2404, 0.5045, 0.715], ["Zr", 0.2902, 0.0432, 0.173], ["O", 0.6187, 0.5168, 0.9791]]}, "structure_after_r2scan": {"lattice_angstrom": [[11.044, -0.093, -0.08], [-0.093, 10.948, -0.129], [-0.08, -0.129, 10.922]], "sites_fractional": [["O", 0.6599, 0.1685, 0.58], ["O", 0.3083, 0.6787, 0.0243], ["O", 0.9098, 0.1009, 0.1563], ["Hf", 0.7357, 0.4976, 0.1101], ["Zr", 0.8528, 0.7492, 0.0516], ["O", 0.8199, 0.661, 0.8851], ["Zr", 0.9561, 0.5215, 0.522], ["Zr", 0.0058, 0.6704, 0.8125], ["O", 0.1946, 0.182, 0.7926], ["O", 0.9031, 0.5771, 0.1013], ["Zr", 0.2941, 0.6465, 0.2066], ["O", 0.5691, 0.9433, 0.4855], ["O", 0.8227, 0.8372, 0.7056], ["Zr", 0.0308, 0.9806, 0.0506], ["O", 0.0543, 0.3569, 0.1013], ["O", 0.62, 0.4941, 0.2807], ["O", 0.7548, 0.1657, 0.3604], ["Zr", 0.4745, 0.9842, 0.6525], ["O", 0.9903, 0.8236, 0.9507], ["O", 0.3807, 0.6207, 0.381], ["Zr", 0.0854, 0.8135, 0.3033], ["Zr", 0.0209, 0.5147, 0.2361], ["O", 0.4137, 0.5656, 0.7883], ["O", 0.2927, 0.6483, 0.6194], ["O", 0.4337, 0.1309, 0.5311], ["O", 0.7381, 0.1679, 0.9588], ["O", 0.3466, 0.8741, 0.5342], ["O", 0.7792, 0.329, 0.1746], ["Zr", 0.4393, 0.453, 0.3521], ["O", 0.2666, 0.8111, 0.2975], ["Zr", 0.7487, 0.4882, 0.8032], ["O", 0.1113, 0.6752, 0.1745], ["Zr", 0.2357, 0.3464, 0.1213], ["O", 0.0906, 0.8593, 0.479], ["Hf", 0.728, 0.3549, 0.3482], ["Zr", 0.8453, 0.1827, 0.5401], ["Zr", 0.4949, 0.2977, 0.6], ["O", 0.1282, 0.9887, 0.2206], ["O", 0.236, 0.222, 0.2603], ["Zr", 0.9128, 0.8298, 0.5522], ["O", 0.638, 0.3449, 0.7445], ["O", 0.885, 0.0133, 0.4763], ["Zr", 0.0403, 0.1093, 0.7416], ["Zr", 0.3453, 0.236, 0.8599], ["Zr", 0.571, 0.8573, 0.0981], ["Zr", 0.8292, 0.997, 0.2905], ["O", 0.6426, 0.6192, 0.7285], ["O", 0.315, 0.4045, 0.9421], ["O", 0.1102, 0.5308, 0.8397], ["O", 0.3512, 0.3475, 0.7048], ["O", 0.0357, 0.6959, 0.6334], ["O", 0.7112, 0.693, 0.1664], ["O", 0.8372, 0.5157, 0.3208], ["O", 0.2084, 0.4785, 0.2573], ["O", 0.8242, 0.3659, 0.5079], ["O", 0.4752, 0.7528, 0.2093], ["Zr", 0.3226, 0.8437, 0.9217], ["Zr", 0.5645, 0.0968, 0.3947], ["O", 0.5533, 0.2884, 0.3793], ["O", 0.0472, 0.1958, 0.5635], ["Zr", 0.2017, 0.8199, 0.6375], ["O", 0.3205, 0.1903, 0.0433], ["O", 0.4294, 0.958, 0.0526], ["O", 0.2074, 0.9608, 0.0085], ["O", 0.8195, 0.4041, 0.9562], ["O", 0.4017, 0.4813, 0.1545], ["O", 0.5777, 0.7105, 0.4581], ["O", 0.0341, 0.6344, 0.387], ["O", 0.8596, 0.1622, 0.7238], ["O", 0.9, 0.5128, 0.7088], ["O", 0.5287, 0.4715, 0.5328], ["O", 0.3295, 0.9366, 0.7619], ["O", 0.8333, 0.8207, 0.3708], ["O", 0.9343, 0.8697, 0.1792], ["O", 0.521, 0.8035, 0.6905], ["O", 0.6571, 0.9686, 0.2419], ["O", 0.997, 0.1208, 0.9329], ["Zr", 0.6818, 0.1613, 0.7903], ["Zr", 0.6757, 0.7991, 0.8027], ["O", 0.4846, 0.1598, 0.7678], ["O", 0.021, 0.3808, 0.3739], ["O", 0.0578, 0.9416, 0.6925], ["O", 0.1842, 0.7597, 0.8173], ["Zr", 0.4395, 0.5604, 0.9669], ["O", 0.3336, 0.3505, 0.4613], ["Zr", 0.8864, 0.2447, 0.0358], ["Zr", 0.488, 0.6366, 0.6198], ["Zr", 0.4419, 0.8266, 0.3848], ["Hf", 0.1567, 0.3031, 0.455], ["O", 0.7229, 0.8632, 0.9858], ["O", 0.631, 0.9843, 0.7688], ["O", 0.1275, 0.4414, 0.58], ["O", 0.8247, 0.6542, 0.521], ["Zr", 0.7245, 0.667, 0.3639], ["O", 0.4236, 0.0111, 0.2994], ["O", 0.5082, 0.7572, 0.9398], ["Zr", 0.2417, 0.5021, 0.7239], ["Zr", 0.2957, 0.053, 0.1704], ["O", 0.6144, 0.515, 0.9765]]}, "notes_on_the_results": {"known_limit": "Against 12 measured cases on GaN and SiC, ten of this method's conduction edges were within about 0.8 eV, as often high as low. MgO's was about 3 eV too low, and that of an oxide of Al and Ti 1.5 eV too high. So a change in the barrier for electrons between insulators was no better than predicting none. "}, "run_times": ["r²SCAN and HSE06 on the channel's crystal in our DFT code (4 atoms): 11 s on 16 vCPUs (Intel Xeon).", "melt, quench and vibrations of the glass with PET-MAD, 6 runs (99 atoms): 2,124 to 2,845 s each on 4 vCPUs (AMD EPYC).", "r²SCAN relaxation of the glass in our DFT code, 6 runs (99 atoms): 138 to 307 s each on 16 vCPUs (AMD EPYC).", "levels of the glass in our DFT code, once with HSE06 and twice with dielectric-dependent PBE0, 6 runs (99 atoms): 221 to 571 s each on 16 vCPUs (AMD EPYC, Intel Xeon).", "melt and quench of the insulator on the channel with PET-MAD, 10 runs (282 atoms): 1,167 to 2,170 s each on 16 vCPUs (AMD EPYC, Intel Xeon).", "r²SCAN relaxation of the stack in our DFT code, 10 runs (372 atoms): 311 to 715 s each on 16 vCPUs (AMD EPYC, Intel Xeon)."]}